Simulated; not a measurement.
{"formula": "Nb2Ru5GaSi2", "space_group": "P4/mbm", "property": "Bader charges", "method": {"name": "r²SCAN, with Bader's analysis of the density", "program": "our DFT code", "known_error": "In our tests on over 100 crystals, our DFT code's and VASP's mean charges of an element differed by 0.01 e in the median, and by about 0.3 e at most, in perchlorates, where our DFT code's match a calculation with all the electrons."}, "notes": ["Sites are numbered by element in the order of the structure's list, and are given only where an element's atoms differ by 0.05 e or more.", "A Bader charge is not an oxidation state: in a salt it's usually smaller, and in an alloy it also counts how the atoms share the space.", "Our own script averages the atoms' charges, and gives any maximum of the density on a bond between two like atoms of a non-metal or metalloid to those atoms.", "Electrons between the atoms, as in an electride, count as an atom's unless the density has a maximum there."], "structure": {"cell": {"a": 9.639, "c": 3.082}, "sites": [["Nb", "4g", 0.1741, 0.6741, 0], ["Ru", "2c", 0, 0.5, 0.5], ["Ru", "8j", 0.0639, 0.2053, 0.5], ["Ga", "2a", 0, 0, 0], ["Si", "4g", 0.3707, 0.8707, 0]], "relaxed_in": "r²SCAN", "starting_structure": "a calculated one from the Alexandria database"}, "values": {"mean_charges_e": {"Nb": 1.3, "Ru": -0.98, "Ga": 0.44, "Si": 0.93}, "charges_of_unlike_sites_e": {"Ru1": -1.15, "Ru2": -0.94}, "mean_basin_volumes_Å3": {"Nb": 14.0, "Ru": 17.3, "Ga": 11.6, "Si": 8.6}}, "ground_state": {"method": "r²SCAN", "program": "our DFT code", "energy_above_hull_meV_per_atom": 84, "magnetic_order": "none"}, "run_times": {"this_property": ["Our DFT code, r²SCAN single point with Bader charges (20 atoms, 324 k-points): 71 s on 16 vCPUs (Intel Xeon)."]}}